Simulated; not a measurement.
{"formula": "Ba4TeSe2S", "space_group": "Imma", "property": "band gap", "method": {"name": "HSE06, without phonons or spin–orbit coupling, but for the values that name the coupling", "program": "dft", "known_error": "In our tests on 150 semiconductors to which it gave 1 to 4 eV, HSE06 missed the measured gap by 0.3 eV on average, and was up to about 1 eV too narrow in ionic ones."}, "notes": ["The change that spin–orbit coupling makes to the gap is from HSE06 made self-consistent with it.", "In our tests on 16 gaps under 4 eV, HSE06 with the coupling was 0.2 eV narrower than measured on average, and it can be 1 eV narrower in an ionic crystal."], "structure": {"cell": {"a": 9.42, "b": 9.427, "c": 13.33}, "sites": [["Ba", "8h", 0, 0.01, 0.747], ["Ba", "8i", 0.2448, 0.25, 0.5047], ["Te", "4c", 0.25, 0.25, 0.25], ["Se", "4a", 0, 0, 0], ["Se", "4d", 0.25, 0.25, 0.75], ["S", "4b", 0, 0, 0.5]], "relaxed_in": "r²SCAN+rVV10", "starting_structure": "a calculated one from the Alexandria database"}, "values": {"band_gap_eV": 2.57, "gap_type": "direct", "valence_top_at": "Γ", "conduction_bottom_at": "Γ", "least_direct_gap_eV": 2.57, "band_gap_with_spin_orbit_eV": 2.37, "least_direct_gap_with_spin_orbit_eV": 2.37}, "ground_state": {"method": "r²SCAN+rVV10", "program": "dft", "energy_above_hull_meV_per_atom": 32, "band_gap_eV": 2.11, "band_gap_with_spin_orbit_eV": 1.93, "magnetic_order": "none"}, "run_times": {"this_property": ["HSE06 single point with band energies (16 atoms, 16 k-points, bands at 3 k-points): 48 s on 16 vCPUs (AMD EPYC).", "HSE06 single point (16 atoms, 2×2×2 k-mesh): 19 s on 16 vCPUs (AMD EPYC).", "HSE06+SOC single point (16 atoms, 2×2×2 k-mesh): 75 s on 16 vCPUs (AMD EPYC).", "Together these used 38 vCPU-minutes."]}}